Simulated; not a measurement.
{"formula": "NH4ZnBr3", "space_group": "P1", "property": "spin–orbit splittings at the band edges", "method": {"name": "r²SCAN with spin–orbit coupling", "program": "dft", "known_error": "In our tests on 11 semiconductors with no atom heavier than tellurium, r²SCAN's split-off energies were typically 5% under the measured ones (in Carrier and Wei, arXiv:cond-mat/0403409), while its gaps are usually too narrow, and its spin splittings have had only one test against measurement (Sakano et al., arXiv:1205.3005)."}, "notes": ["The bands, and so the gap, were made self-consistent with spin–orbit coupling, with no atom moved.", "The remaining notes are on the crystal's structure and ground state.", "The gap in r²SCAN+rVV10 is typically 20 to 30% too narrow, by our tests."], "caution": "Some of these results are doubtful; see the notes after them.", "values": {"r²SCAN_gap_without_the_coupling_eV": 4.02, "r²SCAN_gap_with_the_coupling_eV": 3.95, "valence_top_at": "Γ", "conduction_bottom_at": "Γ", "valence_spin_splitting_meV": 2, "valence_spin_splitting_coefficient_α_eV_Å": 0.06, "conduction_spin_splitting_meV": 0, "conduction_spin_splitting_coefficient_α_eV_Å": "under 0.05"}, "structure": {"cell": {"a": 6.164, "b": 8.264, "c": 13.984, "alpha": 85.13, "beta": 100.62, "gamma": 89.38}, "sites": [["N", "1a", 0, 0, 0], ["N", "1a", 0.2965, 0.5194, 0.5257], ["N", "1a", 0.664, 0.4494, 0.1425], ["N", "1a", 0.8208, 1.0829, 0.5885], ["H", "1a", -0.185, 0.1518, 0.523], ["H", "1a", 0.0712, 1.0531, 0.0624], ["H", "1a", 0.0733, 0.0422, 0.9433], ["H", "1a", 0.2965, 0.506, 0.453], ["H", "1a", 0.303, 0.4081, 0.5657], ["H", "1a", 0.5384, 0.5279, 0.1487], ["H", "1a", 0.6008, 0.3622, 0.0974], ["H", "1a", 0.7279, 0.3962, 0.2114], ["H", "1a", 0.6843, 1.1079, 0.6181], ["H", "1a", 0.7865, 0.5082, 0.1135], ["H", "1a", 0.4317, 0.5845, 0.5523], ["H", "1a", 0.8233, 0.9611, 0.5779], ["H", "1a", 0.9616, 1.1076, 0.6363], ["H", "1a", 0.8348, 0.0317, 0.9827], ["H", "1a", 1.0209, 0.8752, 1.0099], ["H", "1a", 1.153, 0.5814, 0.5299], ["Zn", "1a", 0.03, 0.6074, 0.8492], ["Zn", "1a", 0.0535, 1.1009, 0.3169], ["Zn", "1a", 0.5048, 0.3221, 0.8124], ["Zn", "1a", 0.5698, 0.7934, 0.3695], ["Br", "1a", 0.2151, 0.2024, 0.1854], ["Br", "1a", 0.3349, 0.9716, 0.4463], ["Br", "1a", 0.3322, 0.6051, 0.2906], ["Br", "1a", 0.3771, 0.602, 0.7858], ["Br", "1a", 0.3546, 0.1724, 0.6763], ["Br", "1a", 0.4885, 0.1837, 0.9665], ["Br", "1a", 0.8, 0.693, 0.5235], ["Br", "1a", 0.7759, 0.9086, 0.2501], ["Br", "1a", 0.87, 0.3089, 0.3837], ["Br", "1a", 0.8929, 0.3452, 0.7943], ["Br", "1a", 0.8577, 0.8583, 0.7871], ["Br", "1a", 1.0933, 0.5912, 0.0239]], "relaxed_in": "r²SCAN+rVV10", "starting_structure": "a calculated one from the Alexandria database"}, "ground_state": {"method": "r²SCAN+rVV10", "program": "dft", "energy_above_hull_meV_per_atom": 12, "magnetic_order": "none"}, "notes_on_the_results": {"notes": ["Without the coupling, the valence edge at Γ has three levels within 197 meV. With it, the second pair of levels there lies 122 meV lower than the first, and the third 264 meV lower. The closest fit to one threefold level has a split-off energy of 157 meV. That doesn't count as a value, since without the coupling another level lies only 197 meV beyond them, and may be among those pairs.", "Without the coupling, the conduction edge isn't a threefold level that lies clear of the other bands, so it gets no split-off energy.", "Spins at the valence edge: the band's two branches lie 2.4 meV apart. The edge lies 0.038 Å⁻¹ from Γ, where time reversal makes them meet, and under 1 meV higher than the band there. Near Γ they part by 2αk, with a linear coefficient α of 0.06 eV Å roughly along [3 0 −1], under 0.05 roughly along [3 −3 2], and next to nothing at right angles to both. The spins mix Rashba's pattern with Dresselhaus's. Their component along any one axis makes up at most 89% of their squared length, with each direction of k weighted by its splitting squared. But the spin–orbit field that splits the branches keeps less to one axis than the spins do, since they follow it more fully along some axes than along others. The field's share, which is the largest α² over the sum of α² along α's three principal axes, is 83%, and counts as the overall share. Rashba's pattern makes up 71% of the spins' squared length, with the same weights.", "Spins at the conduction edge: the band's two branches lie within 1 meV of each other. Near Γ they have no splitting that is linear in k, or one with a coefficient under 0.05 eV Å. The fit gives about 0.012, which is too small to be resolved here.", "The remaining notes are on the crystal's structure and ground state.", "The crystal's relaxation moved far from the starting structure."]}, "run_times": {"this_property": ["r²SCAN single point, 2 runs (36 atoms): 14 s (16 k-points) and 33 s (60 k-points) on 16 vCPUs (Intel Xeon).", "r²SCAN single point with band energies, 2 runs (36 atoms, 16 k-points): 23 s (bands at 7 k-points) and 77 s (bands at 80 k-points) on 16 vCPUs (Intel Xeon).", "r²SCAN+SOC single point with band energies (36 atoms, 16 k-points, with a search for the band edges over many further k-points): 3.6 min on 16 vCPUs (Intel Xeon).", "Together these used 97 vCPU-minutes."]}}